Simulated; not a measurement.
{"formula": "Pa2NpO6", "space_group": "P-3m1", "property": "band gap", "method": {"name": "HSE06, without phonons or spin–orbit coupling", "program": "dft", "known_error": "In our tests on four magnetic dioxides of actinides, HSE06 missed the measured gap by 0.3 eV on average."}, "notes": ["The least direct gap is taken within one spin.", "Whether the gap is direct is judged in the zone of the magnetic cell, which is twice as large as the crystal's primitive cell and folds its bands.", "HSE06 with spin–orbit coupling isn't set up here for magnets.", "Spin–orbit coupling, which is left out, splits a partly filled f shell, and may change this gap markedly.", "The remaining notes are on the crystal's structure and ground state.", "Few compounds of Pa have been made, so a missing competing phase is likelier than usual.", "A partly filled 5f shell has several states in r²SCAN, and a calculation can end in one that is up to 0.1 eV per atom above the lowest, with another gap and another ranking of the magnetic orders.", "The ground state's moments on protactinium and neptunium are the spins alone, without the orbital moments that spin–orbit coupling brings. The real moments on protactinium and neptunium, and their order, may be quite different, or they may vanish.", "r²SCAN can give a metal moments that are too large, or that the real one lacks, and can choose the wrong order."], "caution": "The crystal's structure or ground state is in some doubt; see the notes after the results.", "structure": {"cell": {"a": 3.889, "c": 9.421}, "sites": [["Pa", "2d", "1/3", "2/3", 0.3321], ["Np", "1a", 0, 0, 0], ["O", "2c", 0, 0, 0.2648], ["O", "2d", "1/3", "2/3", 0.0983], ["O", "2d", "1/3", "2/3", 0.5815]], "relaxed_in": "r²SCAN", "starting_structure": "a calculated one from the Alexandria database"}, "values": {"band_gap_eV": 0.17, "gap_type": "indirect", "least_direct_gap_eV": 0.38, "band_gap_with_spin_orbit_eV": null}, "ground_state": {"method": "r²SCAN", "program": "dft", "energy_above_hull_meV_per_atom": 1, "band_gap_eV": 0.0, "band_gap_with_spin_orbit_eV": 0.0, "magnetic_order": "ferrimagnetic", "kind_of_order_is_decided_in_this_method": false}, "notes_on_the_results": {"notes": ["Both edges belong to the majority spin.", "The remaining notes are on the crystal's structure and ground state.", "The magnetic order is undecided, since the lowest states are too close to rank with confidence.", "A distortion to a lower symmetry strains the crystal by up to 0.4% and shifts atoms by up to 0.02 Å, which is averaged out in the structure that is given.", "r²SCAN puts the filled 5f levels of protactinium and neptunium too high and the empty ones too low, which can close a gap, and then makes its magnetic order unreliable. Such salts are usually insulators, so the real crystal may well have a gap.", "Spin–orbit coupling takes the ground state's density of states at the Fermi level from 0.32 to 0.50 per eV per atom."]}, "run_times": {"this_property": ["HSE06 single point with band energies, 4 runs (18 atoms, 64 k-points, spin-polarised): from 90 min (bands at 6 k-points) to 4.1 h (bands at 15 k-points) on 16 vCPUs (Intel Xeon), summing to 12 h.", "PBEsol+U single point, with its SCF unconverged, 2 runs (18 atoms, 12 k-points, spin-polarised): 7.5 to 14 min each on 4 vCPUs (Intel Xeon).", "PBEsol+U single point (18 atoms, 12 k-points, spin-polarised): 87 s on 16 vCPUs (Intel Xeon).", "PBEsol+U single point (18 atoms, 12 k-points, spin-polarised): 50 s on 4 vCPUs (Intel Xeon).", "PBEsol+U search for the lowest filling of the orbitals (18 atoms, 12 k-points, spin-polarised, light settings): 8.5 min on 4 vCPUs (Intel Xeon).", "Together these used 197 vCPU-hours."]}}